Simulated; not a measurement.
{"title": "F₂ breaking its F–F bond, on bare Cu₂O(111)", "sort": "an etchant's dissociation", "process": "chemical etching, by neutral molecules or atoms in a vacuum, with no ions, light or solvent", "equation": "the surface + F₂(g) → F (on 1 Cu) + F (on 3 Cu), with the surface's Cu77–Cu81 and Cu78–Cu90 formed, and Cu77–Cu84 and Cu78–Cu92 parted", "notation": "A star marks an atom that is bound to the rest of the solid, a dot a dangling bond, and (g) one molecule or atom in the gas.", "surface": "bare Cu₂O(111).", "molecules": ["F₂, fluorine"], "series": [{"series": "A molecule breaks one of its bonds on a bare surface (the surface: bare Cu₂O(111))", "what_changes": "the etchant", "here": "F₂"}, {"series": "A molecule breaks one of its bonds on a bare surface (the etchant: F₂)", "what_changes": "the surface and its site", "here": "bare Cu₂O(111)"}], "method": {"slab": "The slab was cut from the bulk crystal, with 4 trilayers, of which the lowest 2 are held. Its back is bare and relaxed. For this record DFT relaxed all but the 48 held atoms of the slab's 96 (Cu₆₄O₃₂), in a periodic cell of 11.96 by 11.96 Å at 120° (1.24 nm²) that is 25 Å high. The cell's sides and the held atoms' places were set beforehand, with our DFT code, another plane-wave PAW code.", "dft": "Plane-wave PAW DFT in VASP 6.6.1, with a cutoff of 500 eV, the Γ point alone, Gaussian smearing of 0.01 eV and a dipole correction. Each gas is one molecule in a box, at the same cutoff. The PAW datasets are VASP's Cu_GW, F_GW_new and O_GW_new, whose projectors are applied in real space on slabs. Structures were converged on r²SCAN+rVV10's own forces, to 0.03 eV/Å unless a doubt says otherwise, by our optimiser, in which a learned potential only chooses the next point. Each energy is then a single point from a fresh start, with its total moment held at a whole number. Where a closed shell on a slab had orbitals that polarise easily, or a narrow gap, a start with opposed moments was tried too, and a triplet if that won, if the gap was narrow or, in r²SCAN+rVV10, if one atom had filled and empty levels close together. A molecule with a small gap was tried at other total moments. Other methods began from r²SCAN+rVV10's moments, and on a slab kept an open shell's total. The lowest state is given, and that search can miss a lower one. The values in HSE06-D3(BJ), rev-vdW-DF2 and RPBE are such single points on r²SCAN+rVV10's structures, and not those methods' own minima or saddles. RPBE has no dispersion term, so can put a state that dispersion binds, as it does a large adsorbed molecule, far too high. Short launches in RPBE start each run, seed its spins, and print the charges of r²SCAN+rVV10's orbitals, which they then hold still. Their energies and forces, of which VASP can warn, aren't used. HSE06's exact exchange is on VASP's coarser grid (PRECFOCK = Fast), which by an estimate puts about 1% of such cases off by 0.02 to 0.05 eV, or over 10% of a small value.", "search": "Paths were searched with the potential PET-MAD (PET-MAD-S 1.6, learned from r²SCAN without spin), with D3(BJ) added. From 2 choices of reacting atoms it relaxed 80 poses with the bonds half made, tried to climb from 16 of them to saddles, and drove the bonds from 10 other starts, and found 10 paths, repeats included. One of the lowest paths was then tried in DFT. A lower path, or another reaction altogether, may exist. Any barrier between the gas and the path's start wasn't searched for in DFT. Beside those counts, a second search from 40 new starts, with another learned potential, offered DFT no further path. The lowest product was sought from poses of the whole gas, and then by 135 relaxations in another learned potential, with the fragments set down at random sites or as in like cases' products. DFT relaxed 5 of the forms that those searches gave. The times that are listed leave out those searches' runs on the potentials.", "zero_point_terms": "They are harmonic, from the vibrations of 10 atoms at and around the reacting bonds, with all the others held. DFT's are from central differences of 0.03 Å, which soften the turning of an X–H, so that a free H₂'s or HF's reads up to about 200i cm⁻¹. "}, "known_errors": ["This sort of step hasn't been checked against measurements. Where 17 saddles from the same search were set against experiments, mostly for small molecules on silicon and metals, r²SCAN+rVV10's energy from the gas was off by 0.38 eV on average (70% of their mean size), and too low in 16. These checks, and any counts of repeated searches, are from calculations in our DFT code, another code. The quickest 26 of 28 steps that were searched afresh in both codes had the same sort of outcome, though in one a search found only a part of the path. Their r²SCAN+rVV10 barriers and other energies differed by a mean 0.018 eV (under 2%), and by at most 0.05 eV but for two reaction energies (0.13 and 0.28 eV), whose searches probably found different products. The other 2 weren't compared.", "In a random 44 steps with a whole barrier, a harder search from another seed moved that by a mean 0.04 eV (3%), and lowered no highest saddle by over 0.05 eV, but in two it found only a barrier 0.3 or 0.5 eV (5 or 48%) higher. Of eight with a partial or stray path, it lowered one by 1.05 eV (75% of those barriers' mean). Of 11 with no barrier, it gave a saddle in one. ", "Energies are electronic ones, extrapolated to no smearing, with no zero-point, thermal or entropy terms and no spin–orbit coupling. They hold for this slab and coverage, and the slab's size wasn't varied for this case."], "doubts": ["Some of these results are doubtful; see the notes after them."], "reacting_bonds": {"mechanism_searched": "One F–F bond parts. The halves were drawn towards open atoms of the surface, but are free to end anywhere, or to part further.", "site_and_mechanism": "with F drawn to Cu and F to O", "bonds_to_break": ["F97–F98"], "pairs_that_the_search_drew_together": ["Cu77–F97", "O96–F98"]}, "outcome": "No barrier was found along this path. DFT followed it downhill to the reacted state. It starts 1.84 eV below the reactants apart, with the gas's nearest atom 1.9 Å from one of the surface's. The lowest product found is 2 F (each on 1 Cu). The product's fragments have taken electrons from the slab's valence band, which all but closes its gap. Semilocal DFT tends to spread such holes out, and so probably puts this product too low.", "values": [{"quantity": "barrier from the path's start to its end", "definition": "No saddle was found, in r²SCAN+rVV10. The other methods didn't test that.", "eV": {"r²SCAN+rVV10": 0.0}}, {"quantity": "reaction energy", "definition": "The energy of the path's end less that of the reactants apart. It's negative where the step releases energy. The product is the minimum in which this path ends, and may not be the lowest.", "eV": {"r²SCAN+rVV10": -5.99, "HSE06-D3(BJ)": -4.82, "rev-vdW-DF2": -5.26, "RPBE": -4.58}, "agreement": "The slab's 3 methods with dispersion agree on the sign, and span 1.17 eV, or 20% of r²SCAN+rVV10's value. RPBE, without dispersion, has the same sign as r²SCAN+rVV10.", "zero_point_term_to_add_eV": {"r²SCAN+rVV10": 0.05}}, {"quantity": "reaction energy to the lowest product found", "definition": "The energy of the same bond's splitting, to the lowest product of a separate search over sites and conformers, which a learned potential proposed and DFT relaxed. No path to that product was calculated. This case's series take this value. In it F97 is bonded to Cu79; F98 is bonded to Cu80. The lowest product also has Cu77–Cu91, Cu79–Cu83 and Cu80–Cu84 formed, which its energy includes.", "eV": {"r²SCAN+rVV10": -6.4, "HSE06-D3(BJ)": -5.26, "rev-vdW-DF2": -5.87, "RPBE": -5.32}, "agreement": "The slab's 3 methods with dispersion agree on the sign, and span 1.14 eV, or 18% of r²SCAN+rVV10's value. RPBE, without dispersion, has the same sign as r²SCAN+rVV10."}], "notes": ["HSE06-D3(BJ)'s values, and any that build on them, are less sure for the path's end, where r²SCAN+rVV10's gap is under 0.3 eV, since exact exchange on so few k-points can open a false gap."], "states": {"about": "All of these are r²SCAN+rVV10's, unless a key names another method. An atom's number is its place in the cell, and a bonded neighbour is any atom within about 1.3 times the sum of the covalent radii, which at a saddle can be a mere contact. Energies count from the surface before the step, with any arriving gas far away. An atom's moment is that within its Voronoi cell. A slab's gap and edges are those of the whole thin slab at its k-points, surface states and underside included, so they aren't the material's own. Where a molecule has no bound empty level, its LUMO is a state of its box. The dipole is the whole cell's, and is positive where its positive end is on top. Bader's charges are from VASP's smooth valence density, in basins that critic2 found, and in tests lay up to 0.23 e from those of our DFT code (about 6% of Si's, and 10% of H's). ", "in_order": [{"state": "the surface before the step", "is": "a minimum", "bonded_neighbours_Å": {"Cu77": "O69 1.91, Cu86 2.38, Cu58 2.46, Cu84 2.51, Cu89 2.66, Cu64 2.76", "O96": "Cu88 1.80, Cu84 1.80, Cu91 1.80"}, "bader_charges_e": {"Cu77": 0.31, "O96": -1.04}, "gap_eV": {"r²SCAN+rVV10": 0.88, "HSE06-D3(BJ)": 2.05}, "band_edges_from_the_vacuum_eV": {"r²SCAN+rVV10": {"highest_filled": -5.2, "lowest_empty": -4.31}, "HSE06-D3(BJ)": {"highest_filled": -5.84, "lowest_empty": -3.79}}, "dipole_e_Å": 0.02}, {"state": "the arriving gas", "is": "a molecule of F₂", "lengths_Å": {"F97–F98": 1.4}, "bonded_neighbours_Å": {"F97": "F98 1.40", "F98": "F97 1.40"}, "bader_charges_e": {"F97": 0.0, "F98": 0.0}, "homo_lumo_gap_eV": {"r²SCAN+rVV10": 4.66, "HSE06-D3(BJ)": 7.13}}, {"state": "the path's start", "is": "no minimum, but the point from which DFT's free relaxation began, as the potential's search placed it", "energy_eV": -1.84, "lengths_Å": {"F97–F98": 2.12, "Cu77–F97": 1.86, "O96–F98": 3.13}, "other_bonds_since_the_reactants": "Cu58–Cu77, Cu77–Cu86 and Cu77–Cu89 parted"}, {"state": "the path's end", "is": "a minimum", "energy_eV": -5.99, "lengths_Å": {"F97–F98": 2.91, "Cu77–F97": 1.82, "O96–F98": 2.93}, "bonded_neighbours_Å": {"Cu77": "F97 1.82, F98 1.97, O69 1.88, Cu89 2.56, Cu81 2.59, Cu86 2.68", "O96": "Cu88 1.78, Cu84 1.80, Cu91 1.82", "F97": "Cu77 1.82", "F98": "Cu77 1.97, Cu91 2.14, Cu85 2.18"}, "bader_charges_e": {"Cu77": 0.9, "O96": -1.02, "F97": -0.7, "F98": -0.76, "sum over the atoms from the gas": -1.45}, "moments_muB": {"cell": 0.0, "Cu77": 0.42, "Cu91": -0.16, "Cu89": 0.15}, "gap_eV": {"r²SCAN+rVV10": 0.05, "HSE06-D3(BJ)": 0.54}, "dipole_e_Å": -0.4, "other_bonds_since_the_reactants": "Cu77–Cu81, Cu77–F98, Cu78–Cu90, Cu80–Cu88, Cu85–F98 and Cu91–F98 formed, and Cu77–Cu84 and Cu78–Cu92 parted"}]}, "structures": {"about": "Positions in Å of the reacting groups and the atoms that hold them, with the vacuum along +z. The minima and saddles are r²SCAN+rVV10's. The slab is periodic in its plane, so two bonded atoms may be printed a cell apart.", "the path's start": "O69 5.70 10.52 12.77; Cu77 5.47 10.07 14.72; Cu81 7.00 12.81 14.06; Cu84 4.23 7.81 13.92; Cu85 4.00 12.78 14.00; Cu86 7.37 7.92 13.92; Cu88 1.21 7.48 13.96; Cu89 8.77 10.29 13.92; Cu91 2.49 10.05 13.95; O96 2.64 8.36 14.55; F97 5.31 9.82 16.55; F98 3.51 9.15 17.45", "the path's end": "O69 5.69 10.62 12.14; Cu77 6.21 10.55 13.95; Cu81 7.01 13.00 14.28; Cu84 4.10 7.83 13.79; Cu85 3.94 12.65 14.18; Cu86 7.44 8.18 13.78; Cu88 1.08 7.36 13.94; Cu89 8.77 10.59 13.82; Cu91 2.40 10.04 13.92; O96 2.50 8.30 14.46; F97 7.09 11.01 15.48; F98 4.36 10.55 14.61"}, "notes_on_the_results": {"doubts": ["This is the stoichiometric face, whose singly bonded Cu have sunk sideways, 1.6 Å from their sites, and move easily. A face without them may be more stable, and wasn't tried.", "By the path's end, Cu78–Cu90 formed, and Cu78–Cu92 parted too. The search didn't ask for that, and the energies include it.", "The total spin changes between the reactants apart and the path's start. The crossing between the spin states wasn't calculated, and may lie higher or slow the step.", "The total spin changes between the path's start and the path's end. The crossing between the spin states wasn't calculated, and may lie higher or slow the step.", "In the path's end the slab has no gap over its k-points, as where a carrier spreads through it, so its total moment is only the one that was imposed. "]}, "run_times": ["search for the step's paths with the learned potential PET-MAD and D3(BJ) (98 atoms): 1,049 s on 16 vCPUs (AMD EPYC).", "starts for a second search with the learned potential PET-MAD and D3(BJ) (98 atoms): 347 s on 8 vCPUs (AMD EPYC).", "searches for saddles and their ends with a learned potential, and not DFT (98 atoms): 169 s on one shared H100.", "r²SCAN+rVV10 relaxation in VASP, with the learned potential PET-MAD choosing the steps, 11 runs (96 to 98 atoms): 628 to 3,972 s each on 32 vCPUs (AMD EPYC, Intel Xeon).", "r²SCAN+rVV10 single point in VASP, after a rough start in RPBE, 15 runs (96 to 98 atoms): 2,072 to 18,128 s each on 32 vCPUs (AMD EPYC, Intel Xeon).", "r²SCAN+rVV10 relaxation of a molecule in VASP, with the learned potential PET-MAD choosing the steps (2 atoms): 123 s on 8 vCPUs (AMD EPYC).", "r²SCAN+rVV10 single point of a molecule in VASP, after a rough start in RPBE (2 atoms): 95 s on 8 vCPUs (AMD EPYC).", "r²SCAN+rVV10 search for saddles and their ends in VASP, with the learned potential PET-MAD choosing the steps, 2 runs (98 atoms): 19,883 to 53,483 s each on 32 vCPUs (AMD EPYC).", "rev-vdW-DF2 single point in VASP, after a rough start in RPBE, 2 runs (98 atoms): 1,246 to 2,174 s each on 32 vCPUs (AMD EPYC, Intel Xeon).", "RPBE single point in VASP, after a rough start in RPBE, 2 runs (98 atoms): 959 to 2,545 s each on 32 vCPUs (AMD EPYC, Intel Xeon).", "HSE06-D3(BJ) single point in VASP, after a rough start in RPBE, 3 runs (96 to 98 atoms): 4,111 to 12,417 s each on 32 vCPUs (AMD EPYC, Intel Xeon).", "rev-vdW-DF2 single point of a molecule in VASP, after a rough start in RPBE (2 atoms): 82 s on 8 vCPUs (AMD EPYC).", "RPBE single point of a molecule in VASP, after a rough start in RPBE (2 atoms): 48 s on 8 vCPUs (AMD EPYC).", "HSE06-D3(BJ) single point of a molecule in VASP, after a rough start in RPBE (2 atoms): 30 s on 8 vCPUs (AMD EPYC).", "rev-vdW-DF2 single point in VASP, after a rough start in RPBE (96 atoms): 1,150 s on 16 vCPUs (Intel Xeon).", "RPBE single point in VASP, after a rough start in RPBE (96 atoms): 627 s on 16 vCPUs (Intel Xeon).", "r²SCAN+rVV10 force constants by finite differences in VASP, 2 runs (96 to 98 atoms): 7,916 to 19,312 s each on 32 vCPUs (AMD EPYC, Intel Xeon).", "r²SCAN+rVV10 force constants by finite differences in VASP (2 atoms): 323 s on 8 vCPUs (AMD EPYC)."]}